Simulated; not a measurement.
{"formula": "CsRbTl2F4", "space_group": "P2/m", "property": "refractive index and optical absorption", "method": {"name": "r²SCAN by independent particles, moved to HSE06's gap, without excitons, local fields, phonons or spin–orbit coupling", "program": "dft", "known_error": "In our tests on 54 crystals with direct gaps over 1.2 eV, it missed the refractive index measured below the gap by 3% on average, while Abbe numbers were about a quarter too high, and absorption near the edge was often only half the measured."}, "notes": ["If p, d or f levels of Tl form a band edge, spin–orbit coupling mixes them, which can brighten a weak or forbidden transition, though not one that parity forbids, and can shrink the spread between polarisations.", "The onsets share the error of HSE06's gap. In our tests on ten halides of Tl or Pb, HSE06 without spin–orbit coupling missed the measured gap by 0.3 eV on average, either way.", "In our tests on five halides of Tl or Pb, HSE06's gap with the coupling was 0.4 to 1.0 eV narrower than the measured one.", "Coordinates of k are in the reciprocal axes of the conventional cell.", "The remaining notes are on the crystal's structure and ground state.", "Without spin–orbit coupling, the gap in r²SCAN of a halide of Tl or Pb is typically about 10% too narrow.", "With spin–orbit coupling a gap in r²SCAN is usually too narrow, so it needn't be nearer the real one than the gap without."], "caution": "Some of these results are doubtful; see the notes after them.", "values": {"refractive_index_at_long_wavelengths": 1.74, "electronic_permittivity": 3.03, "refractive_index_at_589_nm": 1.78, "refractive_index_at_589_nm_by_polarisation": {"perpendicular to the ab plane": 1.76, "along b": 1.79, "along a": 1.79}, "birefringence_at_long_wavelengths": 0.018, "birefringence_at_589_nm": 0.024, "abbe_number": 28, "onset_of_direct_absorption_at_1_per_μm_eV": 4.68, "onset_above_band_gap_eV": 0.21, "onset_of_direct_absorption_at_10_per_μm_eV": 5.05, "direct_absorption_at_589_nm_per_μm": 0, "efficiency_of_an_ideal_solar_cell_0.5_μm_thick_by_direct_absorption_percent": 0.0}, "structure": {"cell": {"a": 6.965, "b": 4.02, "c": 7.004, "beta": 109.34}, "sites": [["Cs", "1a", 0, 0, 0], ["Rb", "1e", 0.5, 0.5, 0], ["Tl", "1f", 0, 0.5, 0.5], ["Tl", "1g", 0.5, 0, 0.5], ["F", "2m", 0.2555, 0, 0.7436], ["F", "2n", 0.2623, 0.5, 0.2631]], "relaxed_in": "r²SCAN", "starting_structure": "a calculated one from the Alexandria database"}, "ground_state": {"method": "r²SCAN", "program": "dft", "energy_above_hull_meV_per_atom": 42, "magnetic_order": "none"}, "notes_on_the_results": {"notes": ["Every transition is moved up by 0.73 eV, which makes the least direct gap 4.50 eV, as in HSE06. The band gap in HSE06 is 4.46 eV, and without phonons nothing is absorbed between the two.", "The transition across r²SCAN's least direct gap, at the zone-boundary point k = (0.5, 0.5, 0), is weak: its Kane energy 2|p|²/m is 0.54 eV, as a mean over polarisations. The first transition at that point whose mean Kane energy is 1 eV or more lies 0.34 eV higher.", "Some polarisation reaches 1 per μm at 4.54 eV, and at 4.95 eV all of them do, a spread of 0.41 eV. The first polarisation lies at 15° from a and the last perpendicular to the ab plane, 73° apart.", "Up to 12 eV, the mean ε₂, smoothed by 0.1 eV, has peaks of 2.8 at 5.7 eV, 3.3 at 6.9 eV and 2.2 at 9.9 eV.", "Spin–orbit coupling, which is left out, narrows the least direct gap by 0.21 eV, and may move the onsets by as much."]}, "run_times": {"this_property": ["HSE06 single point with band energies (8 atoms, 45 k-points, bands at 8 k-points): 13 s on 16 vCPUs (Intel Xeon).", "r²SCAN single point with independent-particle optics (8 atoms, 96 k-points, 24-point k-mesh for the optics, 71 bands, k·p interpolation between the k-points): 37 s on 4 vCPUs (Intel Xeon).", "r²SCAN single point with independent-particle optics (8 atoms, 96 k-points, 1 k-point for the optics, 19 empty bands): 19 s on 4 vCPUs (Intel Xeon).", "Together these used 7.2 vCPU-minutes."]}}